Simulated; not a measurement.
{"formula": "CsNa4Hg3F12", "space_group": "Im-3", "property": "Bader charges", "method": {"name": "r²SCAN, with Bader's analysis of the density", "program": "our DFT code", "known_error": "In our tests on over 100 crystals, our DFT code's and VASP's mean charges of an element differed by 0.01 e in the median, and by about 0.3 e at most, in perchlorates, where our DFT code's match a calculation with all the electrons."}, "notes": ["A Bader charge is not an oxidation state: in a salt it's usually smaller, and in an alloy it also counts how the atoms share the space.", "Our own script averages the atoms' charges, and gives any maximum of the density on a bond between two like atoms of a non-metal or metalloid to those atoms.", "Electrons between the atoms, as in an electride, count as an atom's unless the density has a maximum there.", "The values leave out spin–orbit coupling.", "The remaining notes are on the crystal's structure and ground state.", "Without a U, r²SCAN can turn an insulating oxide or halide with moments into a metal.", "r²SCAN can give a metal moments that are too large, or that the real one lacks, and can choose the wrong order."], "caution": "The crystal's structure or ground state is in some doubt; see the notes after the results.", "values": {"mean_charges_e": {"Cs": 0.92, "Na": 0.9, "Hg": 1.38, "F": -0.72}, "mean_basin_volumes_Å3": {"Cs": 30.9, "Na": 7.7, "Hg": 19.2, "F": 15.0}}, "structure": {"cell": {"a": 8.427}, "sites": [["Cs", "2a", 0, 0, 0], ["Na", "8c", 0.25, 0.25, 0.25], ["Hg", "6b", 0, 0.5, 0.5], ["F", "24g", 0, 0.1834, 0.321]], "relaxed_in": "r²SCAN", "starting_structure": "a calculated one from the Alexandria database"}, "ground_state": {"method": "r²SCAN", "program": "our DFT code", "energy_above_hull_meV_per_atom": 20, "magnetic_order": "ferromagnetic", "kind_of_order_is_decided_in_this_method": false}, "notes_on_the_results": {"notes": ["The remaining notes are on the crystal's structure and ground state.", "The magnetic order is undecided, since a rougher run with opposed spins, which are slight within the atomic spheres, ended near or below parallel spins and wasn't followed up.", "The ground state's Fermi level lies less than 0.1 eV above a gap of about 0.3 eV, with 2 electrons between them for every 20 atoms, and less than 0.1 eV below a gap of about 2.8 eV, with 1 hole between them for every 20 atoms. A functional without exact exchange, or a high symmetry, can spread out a carrier that the real crystal traps."]}, "run_times": {"this_property": ["Our DFT code, r²SCAN single point with Bader charges (20 atoms, 7×7×7 k-mesh, spin-polarised): 19 s on 16 vCPUs (AMD EPYC)."]}}